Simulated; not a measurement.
{"formula": "AuAlS2", "space_group": "Cc", "property": "band gap", "method": {"name": "HSE06, without phonons or spin–orbit coupling, but for the values that name the coupling", "program": "dft", "known_error": "In our tests on 150 semiconductors to which it gave 1 to 4 eV, HSE06 missed the measured gap by 0.3 eV on average, and was up to about 1 eV too narrow in ionic ones."}, "notes": ["The change that spin–orbit coupling makes to the gap is from HSE06 made self-consistent with it.", "In our tests on 16 gaps under 4 eV, HSE06 with the coupling was 0.2 eV narrower than measured on average, and it can be 1 eV narrower in an ionic crystal.", "Coordinates of k are in the reciprocal axes of the conventional cell."], "structure": {"cell": {"a": 8.573, "b": 8.723, "c": 6.221, "beta": 131.4}, "sites": [["Au", "4a", 0, 0.0078, 0], ["Al", "4a", 0.0993, 0.3806, 0.4809], ["S", "4a", 0.1665, 0.3824, 0.1833], ["S", "4a", 0.265, 0.171, 0.7728]], "relaxed_in": "r²SCAN", "starting_structure": "a calculated one from the Alexandria database"}, "values": {"band_gap_eV": 2.1, "gap_type": "indirect", "valence_top_at": "zone-boundary point k = (0, 1, 0)", "conduction_bottom_at": "Γ", "least_direct_gap_eV": 3.0, "least_direct_gap_at": "Γ", "band_gap_with_spin_orbit_eV": 1.93, "least_direct_gap_with_spin_orbit_eV": 2.77}, "ground_state": {"method": "r²SCAN", "program": "dft", "energy_above_hull_meV_per_atom": 70, "band_gap_eV": 1.73, "band_gap_with_spin_orbit_eV": 1.55, "magnetic_order": "none"}, "notes_on_the_results": {"notes": ["The remaining notes are on the crystal's structure and ground state.", "The crystal lies 70 meV per atom above another structure of this formula, one from OQMD in space group R-3m."]}, "run_times": {"this_property": ["HSE06 single point with band energies, 2 runs (8 atoms): 8 s (3×3×3 k-mesh, bands at 3 k-points) and 16 s (60 k-points, bands at 2 k-points) on 16 vCPUs (Intel Xeon).", "HSE06+SOC single point with band energies (8 atoms, 3×3×3 k-mesh, bands at 3 k-points): 56 s on 16 vCPUs (Intel Xeon).", "Together these used 21 vCPU-minutes."]}}